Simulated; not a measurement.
{"formula": "RbK2PuO5", "space_group": "Immm", "property": "magnetic ground state among collinear orders", "method": {"name": "r²SCAN", "program": "dft", "known_error": "On compounds of Ce, Yb and the actinides in our tests, it told rightly whether a magnet has a net moment or is an antiferromagnet in 29 of 41, and gave moments to 30 of 43 that have no magnetic order."}, "notes": ["The moments are spins alone, and a site's is that within a sphere whose radius is about 0.4 of its atom's shortest bond.", "A label such as O2 counts that element's sites, in the structure's order.", "The values with spin–orbit coupling rest on a further run, with no atom moved and the spins started along c. All the others leave it out. A small change in an actinide's spin doesn't show that the coupling matters little.", "A partly filled 5f shell has several states in r²SCAN, and a calculation can end in one that is up to 0.1 eV per atom above the lowest, with another gap and another ranking of the magnetic orders.", "The moments on plutonium are the spins alone, without the orbital moment, which opposes the spin and is usually as large or larger. The real moments on plutonium, and their order, may be quite different, or they may vanish.", "r²SCAN puts the filled 5f levels of plutonium too high and the empty ones too low, so the real gap may be much wider than r²SCAN's, as it was by 1.5 to 2 eV in our tests of three dioxides.", "With spin–orbit coupling a gap in r²SCAN is usually too narrow, so it needn't be nearer the real one than the gap without."], "caution": "Some of these results are doubtful; see the notes after them.", "values": {"magnetic_order": "antiferromagnetic", "kind_of_order_is_decided_in_this_method": true, "net_moment_μB_per_formula_unit": 0.0, "site_moments_μB": {"Pu": [1.09, -1.09], "O2": [0.06, -0.06]}, "with_spin_orbit": {"sizes_of_spin_moments_μB": {"Pu": 1.02}}, "without_it_on_the_same_k_points": {"sizes_of_spin_moments_μB": {"Pu": 1.09}}, "list_of_orders": [{"order": "the ground state's order (spins opposed in all of the Pu–Pu pairs at 4.32 Å, all at 6.28 Å and half at 7.19 Å)", "energy_meV_per_magnetic_atom": -8.8}, {"order": "spins opposed in all of the Pu–Pu pairs at 4.32 Å, none at 6.28 Å and half at 7.19 Å", "energy_meV_per_magnetic_atom": -8.7}, {"order": "spins opposed in none of the Pu–Pu pairs at 4.32 Å, none at 6.28 Å and all at 7.19 Å", "energy_meV_per_magnetic_atom": -0.1}, {"order": "parallel spins", "energy_meV_per_magnetic_atom": 0}]}, "structure": {"cell": {"a": 4.316, "b": 6.284, "c": 12.192}, "sites": [["Rb", "2a", 0, 0, 0], ["K", "4j", 0.5, 0, 0.2759], ["Pu", "2c", 0.5, 0.5, 0], ["O", "2d", 0.5, 0, 0.5], ["O", "8l", 0, 0.2148, 0.3868]], "relaxed_in": "r²SCAN", "starting_structure": "a calculated one from the Alexandria database"}, "ground_state": {"method": "r²SCAN", "program": "dft", "energy_above_hull_meV_per_atom": 0}, "notes_on_the_results": {"notes": ["By their coarse meshes of k-points, the list's energies can be several meV off.", "Spins are opposed in all of the Pu–Pu pairs at 4.32 Å. The spins form alternating (110) layers, 3.6 Å apart. The pairs that O bridges at over 140° are Pu–O–Pu at 4.32 Å (180°), all opposed.", "This is the lowest state found from six collinear starts. The list's distances and energies, per Pu, are from rougher runs with fewer k-points, on the structure relaxed from parallel spins. With the full k-points, and relaxed only where that promised a gain, this state lies 8.8 meV per Pu below parallel spins. Relaxing this order promised next to no gain, so its structure is the one to which the parallel start relaxed. The list leaves out further states, from 0.0 up."]}}